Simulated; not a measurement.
{"formula": "HgCdO2", "space_group": "C2/m", "property": "point defect", "of": {"defect": "Mn on Cd's site"}, "method": {"name": "HSE06 supercell at one k-point, with the atoms relaxed from where r²SCAN left them after a search in PBEsol, and corrected for its size, with r²SCAN's changes of energy in a larger supercell of 128 atoms", "program": "VASP 6.6.1, with our DFT code for the band gap and the permittivities, and pydefect 0.10.1 for the correction", "known_error": "Twelve levels of V to Ni in five semiconductors, none an oxide or halide, lay 0.2 eV too near the valence band on average and up to 0.75; those tests had no larger supercell and no relaxation in the hybrid."}, "notes": ["Charges from +3 to +1 were calculated, in a supercell of 64 atoms whose images lie 10.5 Å apart. There, at one mean-value k-point, away from Γ, VASP relaxed 18 defect structures with PBEsol, and then, with r²SCAN, the best at each charge that the defect held. A relaxation stops, often at its first step in the second functional, once it is predicted to gain under 4 meV more in the first or 8 meV in the second, and that gain is counted. One that runs out of steps may have up to 50 meV left. The size correction (after Kumagai and Oba) uses a static permittivity of 7.7 to 10.9 by axis.", "Where Mn has a partly filled d or f shell, its levels are less sure, since its starting structures and spins come from semilocal functionals, and a hybrid too can misplace such a shell.", "Only the nearest neighbours are listed, so longer bonds may be left out.", "The remaining notes are on the crystal's structure and ground state.", "The gap of an oxide of Zn, Cd, In or tetravalent Sn in r²SCAN is often half the real one."], "caution": "Some of these results are doubtful; see the notes after them.", "values": {"host_band_gap_eV": 1.98, "stable_charges": null, "transition_levels": [{"charges": "+2/+1", "above_valence_band_eV": null, "below_conduction_band_eV": null}, {"charges": "+1/0", "above_valence_band_eV": null, "below_conduction_band_eV": null}]}, "structure": {"cell": {"a": 6.036, "b": 3.473, "c": 6.241, "beta": 99.71}, "sites": [["Hg", "2a", 0, 0, 0], ["Cd", "2d", 0, 0.5, 0.5], ["O", "4i", 0.1336, 0, 0.3123]], "relaxed_in": "r²SCAN", "starting_structure": "a calculated one from the Materials Project"}, "ground_state": {"method": "r²SCAN", "program": "our DFT code", "energy_above_hull_meV_per_atom": 0, "magnetic_order": "none"}, "notes_on_the_results": {"notes": ["The perfect crystal gains by a distortion that a defect or a carrier set off in another calculation, so it is probably unstable at 0 K, and these numbers are for the undistorted form.", "VASP then relaxed the perfect cell and four of the defect's structures in HSE06, on the same lattice. The perfect cell's atoms moved by up to 0.01 Å, which gained 0.06 eV, and the defect's structures were given the same moves beforehand. The valence-band top is the perfect cell's highest level, moved by r²SCAN's step from its k-point to the true top. The gap of 1.98 eV is HSE06's by our DFT code on r²SCAN's structure, plus the 0.05 eV by which relaxing widened it at the cell's k-point. These values leave out spin–orbit coupling, which widens the ground state's gap by 0.04 eV.", "With r²SCAN, VASP also relaxed the states that are stable or nearly so in a larger supercell, of 128 atoms whose images lie 13.9 Å apart, and corrected them likewise. That changed their energies by −0.02 eV at +2 and +0.14 eV at +1. HSE06 wasn't run in that cell, and its energies at those charges are given the same changes.", "As the Fermi level rises through the gap, the defect's charge seems to go from +2 to +1, then 0. (+2/+1) isn't settled: at a charge of +1, a further electron may well be held like the one before it, but this method can't show by how much. (+1/0) isn't settled: at a charge of +1, a further electron may well be held like the one before it, but this method can't show by how much. It isn't known whether the defect can turn negative.", "Counting from the valence-band top, the study from r²SCAN's energies, in HSE06's gap of 1.93 eV on r²SCAN's structure, has (+2/0) not settled.", "At a charge of +2, with three unpaired electrons and 90% of the atoms' spin on one Mn, it has 6 O at 1.94 Å, where Cd had 6 O at 2.32 Å.", "In HSE06 some of the charge is in a band at a charge of +3 and +1, so those are left out.", "At a charge of +3 the run of a structure that isn't among the stable ones in r²SCAN didn't finish soundly, and is left out.", "The defect's own relaxation in HSE06 gained 0.01 eV at +2.", "These further numbers aren't settled. A state at a charge of +1 isn't counted, since some of the charge is in a band. If it is counted, then by HSE06's own states, at +3, +2 and +1, (+2/+1) lies 0.07 eV below the conduction-band bottom. The energy of so spread an electron depends on the cell. At its one k-point, the perfect crystal's lowest empty level lies 0.54 eV above the conduction-band bottom, and the electron gains up to 0.13 eV by exchange with itself."]}, "run_times": {"this_property": ["Our DFT code, r²SCAN single point (4 atoms, 147 k-points): 7 s on 4 vCPUs (AMD EPYC).", "Our DFT code, HSE06 single point (4 atoms, 256 k-points): 23 s on 16 vCPUs (AMD EPYC).", "Our DFT code, r²SCAN single point with band energies (4 atoms, 288 k-points, bands at 4 k-points): 6 s on 4 vCPUs (AMD EPYC).", "Our DFT code, r²SCAN DFPT Γ-point phonons, permittivity and Born charges with their ground state (4 atoms, 324 k-points, further k-points of its own for the field's response): 33 s on 16 vCPUs (Intel Xeon).", "pydefect, finite-size charge corrections, 27 runs: 2 to 4 s each on 4 vCPUs, summing to 69 s.", "Its runs, timed or not, include those on the perfect crystal, and the semilocal search for the defect's structures."]}}